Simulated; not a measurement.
{"material": "amorphous Si₅₅Al₄₅ oxynitride with 37% N", "family": "silicate glasses and oxynitrides", "design": {"base": "Si", "second": "Al", "second_percent": 45, "third": null, "third_percent": 0, "fourth": null, "fourth_percent": 0, "nitrogen": 37}, "nominal_atomic_percent": {"Al": 18.02, "N": 22.19, "O": 37.78, "Si": 22.02}, "method": "One cell of this glass, which learned potentials quenched from the melt and DFT then relaxed. One cell's values scatter about the glass's. Springs kept the hot anions from pairing. So fast a quench leaves more disorder than a real glass has, and the composition may really crystallise or unmix. VASP then calculated the cells in r²SCAN+rVV10 at one k-point, without spin. A cell counts as relaxed if no force is over 0.15 eV/Å. A learned potential proposes how the ions follow a strain or a field, and directions in which it slides are pinned. That can leave one cell's modulus a fifth too high. The moduli are Voigt's averages, an upper bound. Neighbours are counted within 1.32 times the cation's usual distance to its three nearest anions, and their means are over the cations. The mean bond length averages each kind of bond's median. The formation energy is from the elements' crystals and molecules, whose runs had their own cutoff and k-meshes, with no correction. The electrons' responses are plain r²SCAN's. The spectrum is of independent electrons on a finer mesh, with the empty bands raised by HSE06's shift. Tauc's line is fitted where α is 30,000 to 200,000 per cm, and no gap is given where it ends well below the cells' lowest transitions. The index is at 633 nm, from ε∞ in a finite field, with that spectrum's dispersion.", "check_against_measurements": {"summary": "Against measurements on dense films and bulk glasses of oxides and oxynitrides, this method's mean error, and its root-mean-square error in a change, were: density 1% low and 5% (45 cases); Young's modulus 18% low and 21% (29 cases); index 1% high and 3% (34 cases); dielectric constant κ 3% low and 37% (76 cases); Tauc gap 13% low and 23% (31 cases, and 1 with no value). Over amorphous materials of all sorts, they were 1% high and 2% for 50 bond lengths, and 1% high and 13% for 53 coordination numbers. No formation energy or thermal conductivity was compared.", "properties": {"density": {"bar": "met", "least_change_taken_as_resolved": "12%"}, "Young's modulus": {"bar": "missed, with an error in a change of 21% (23% among films), against a bar of 11% and 64% for predicting no change", "least_change_taken_as_resolved": "26%"}, "refractive index": {"bar": "missed, with an error in a change of 4.1% among films, against a bar of 3.5% and 19% for predicting no change", "least_change_taken_as_resolved": "7%"}, "dielectric constant κ": {"bar": "missed, with an error in a change of 37% (45% among films), against a bar of 15% and 90% for predicting no change", "least_change_taken_as_resolved": "45%"}, "Tauc gap": {"bar": "missed, with an error in a change of 23%, against a bar of 9% and 39% for predicting no change", "least_change_taken_as_resolved": "26%"}, "mean bond length": {"bar": "missed, with an error in a change of 2.7% among films, against a bar of 2% and 22% for predicting no change", "least_change_taken_as_resolved": "4%"}, "mean coordination number": {"bar": "missed, with an error in a change of 13% (15% among films), against a bar of 10% and 69% for predicting no change", "least_change_taken_as_resolved": "17%"}}}, "atoms_in_the_cell": {"Al": 18, "N": 22, "O": 38, "Si": 22}, "density_g_per_cm3": 2.893, "youngs_modulus_gpa": 155.341, "mean_coordination": 4.175, "mean_bond_length_angstrom": 1.747, "formation_energy_ev_per_atom": -2.309, "static_dielectric_constant": 7.692, "refractive_index": 1.763, "tauc_gap_ev": 5.28, "bulk_modulus_gpa": 108.007, "shear_modulus_gpa": 61.629, "electronic_dielectric_constant": 3.046, "hse06_gap_between_levels_at_gamma_ev": 4.579, "failures": [], "structure_from_the_learned_potential": {"cubic_cell_side_angstrom": 10.511, "positions_angstrom": {"Al": [[2.679, 2.549, 5.57], [1.754, 8.941, 4.17], [3.35, 8.005, 10.507], [3.506, 9.964, 6.194], [8.403, 8.994, 1.126], [1.281, 9.355, 8.35], [9.581, 6.249, 1.598], [9.745, 2.826, 2.41], [5.304, 3.783, 6.74], [9.283, 4.443, 9.237], [3.213, 5.584, 5.228], [3.369, 5.236, 0.028], [6.799, 10.137, 5.677], [0.729, 9.705, 0.874], [6.844, 1.307, 1.351], [9.281, 0.895, 7.353], [7.291, 7.456, 3.504], [10.447, 6.008, 6.383]], "N": [[2.176, 9.516, 10.165], [3.42, 6.748, 9.083], [2.41, 8.808, 7.027], [2.267, 4.914, 3.62], [7.587, 5.85, 4.232], [0.441, 0.373, 7.815], [9.629, 5.867, 10.309], [1.114, 2.816, 6.629], [5.276, 10.248, 6.617], [7.534, 3.867, 9.272], [10.043, 4.702, 5.138], [5.064, 4.452, 0.014], [3.135, 1.237, 6.946], [5.738, 2.308, 7.794], [2.757, 2.091, 3.723], [1.45, 10.051, 2.609], [0.766, 7.533, 8.463], [8.836, 2.371, 6.349], [0.982, 3.075, 1.653], [5.07, 8.494, 0.424], [6.378, 3.641, 5.298], [10.229, 2.985, 9.737]], "O": [[1.694, 6.09, 6.426], [8.379, 1.322, 8.903], [3.478, 3.828, 1.631], [2.474, 7.403, 3.946], [10.331, 0.424, 0.06], [1.989, 4.43, 9.914], [8.31, 7.453, 2.043], [6.792, 6.431, 10.038], [0.529, 6.827, 2.366], [9.876, 4.769, 7.586], [8.492, 9.98, 6.601], [9.382, 4.708, 2.428], [8.34, 3.167, 3.766], [8.58, 1.969, 1.179], [4.239, 0.412, 9.192], [7.147, 1.0, 4.71], [7.737, 8.763, 4.718], [10.155, 8.377, 0.318], [5.698, 2.336, 2.07], [9.45, 9.863, 2.218], [6.359, 1.466, 10.235], [5.767, 8.068, 3.05], [4.88, 5.815, 4.706], [3.649, 3.964, 6.09], [4.344, 10.168, 2.593], [10.192, 1.539, 3.573], [2.864, 6.618, 1.239], [3.034, 1.108, 1.199], [2.067, 1.839, 9.472], [2.904, 10.159, 4.58], [9.66, 7.513, 6.121], [5.792, 7.922, 8.305], [5.57, 5.25, 7.986], [7.677, 8.86, 10.046], [3.88, 6.774, 6.656], [6.878, 10.07, 1.756], [5.853, 4.756, 2.607], [10.439, 9.501, 4.652]], "Si": [[1.591, 1.603, 7.714], [4.762, 6.721, 7.984], [2.021, 6.355, 2.751], [1.221, 3.153, 10.476], [2.336, 7.181, 7.546], [6.337, 8.007, 9.869], [9.15, 8.874, 5.564], [2.306, 3.436, 2.74], [6.309, 4.969, 9.565], [5.127, 3.752, 1.583], [2.996, 0.567, 10.207], [8.834, 4.768, 4.002], [5.443, 9.184, 1.959], [6.107, 4.958, 4.212], [10.099, 3.516, 6.372], [10.423, 0.03, 3.265], [2.974, 0.557, 2.873], [10.345, 7.194, 9.734], [6.911, 2.298, 9.01], [9.398, 1.641, 10.237], [7.606, 2.478, 5.117], [4.716, 0.954, 7.695]]}}, "structure_relaxed_by_dft": {"cubic_cell_side_angstrom": 10.504, "positions_angstrom": {"Al": [[2.677, 2.551, 5.568], [1.759, 8.947, 4.221], [3.351, 8.0, 10.498], [3.512, 9.963, 6.196], [8.402, 8.989, 1.127], [1.279, 9.35, 8.341], [9.56, 6.245, 1.592], [9.728, 2.827, 2.417], [5.294, 3.784, 6.739], [9.287, 4.438, 9.222], [3.207, 5.586, 5.223], [3.367, 5.224, 0.045], [6.789, 10.123, 5.673], [0.731, 9.694, 0.887], [6.838, 1.305, 1.366], [9.276, 0.893, 7.355], [7.279, 7.453, 3.501], [10.439, 6.001, 6.371]], "N": [[2.18, 9.506, 10.155], [3.414, 6.742, 9.073], [2.384, 8.805, 6.986], [2.257, 4.913, 3.621], [7.578, 5.85, 4.24], [0.439, 0.373, 7.815], [9.626, 5.863, 10.297], [1.111, 2.815, 6.625], [5.275, 10.236, 6.628], [7.538, 3.867, 9.264], [10.042, 4.695, 5.121], [5.063, 4.436, 0.001], [3.133, 1.239, 6.948], [5.736, 2.313, 7.792], [2.769, 2.102, 3.723], [1.462, 10.04, 2.627], [0.783, 7.523, 8.454], [8.824, 2.368, 6.347], [0.971, 3.08, 1.655], [5.073, 8.498, 0.416], [6.36, 3.635, 5.29], [10.228, 2.975, 9.72]], "O": [[1.695, 6.078, 6.411], [8.376, 1.316, 8.905], [3.472, 3.842, 1.626], [2.462, 7.407, 3.952], [10.337, 0.428, 0.076], [1.998, 4.419, 9.9], [8.3, 7.45, 2.04], [6.786, 6.43, 10.027], [0.518, 6.817, 2.357], [9.875, 4.765, 7.573], [8.478, 9.975, 6.606], [9.357, 4.704, 2.415], [8.329, 3.163, 3.765], [8.572, 1.972, 1.178], [4.237, 0.427, 9.193], [7.136, 0.992, 4.702], [7.733, 8.758, 4.71], [10.159, 8.37, 0.315], [5.674, 2.325, 2.075], [9.463, 9.848, 2.214], [6.357, 1.468, 10.241], [5.754, 8.063, 3.051], [4.865, 5.81, 4.678], [3.642, 3.965, 6.092], [4.354, 10.175, 2.578], [10.182, 1.539, 3.58], [2.857, 6.618, 1.24], [3.022, 1.108, 1.206], [2.069, 1.837, 9.469], [2.932, 10.17, 4.573], [9.643, 7.504, 6.129], [5.795, 7.916, 8.291], [5.568, 5.241, 7.973], [7.689, 8.856, 10.034], [3.885, 6.776, 6.642], [6.89, 10.058, 1.756], [5.87, 4.753, 2.588], [10.432, 9.495, 4.662]], "Si": [[1.586, 1.607, 7.715], [4.758, 6.716, 7.978], [2.012, 6.357, 2.757], [1.216, 3.153, 10.472], [2.336, 7.177, 7.523], [6.339, 8.012, 9.855], [9.138, 8.868, 5.57], [2.297, 3.439, 2.738], [6.311, 4.965, 9.555], [5.124, 3.748, 1.576], [2.994, 0.562, 10.209], [8.822, 4.768, 3.996], [5.446, 9.18, 1.953], [6.102, 4.954, 4.202], [10.09, 3.513, 6.357], [10.427, 0.029, 3.266], [2.983, 0.558, 2.892], [10.36, 7.184, 9.729], [6.906, 2.299, 9.012], [9.397, 1.636, 10.235], [7.593, 2.475, 5.117], [4.719, 0.954, 7.697]]}}, "run_times": ["melt and quench on the learned potential PET-MAD-S 1.6 (with VASP's single points, to correct its pressure), 6 runs (97 to 100 atoms): 5,680 to 7,427 s each on 4 vCPUs (AMD EPYC).", "r²SCAN+rVV10 relaxation in VASP, 6 runs (97 to 100 atoms): 179 to 293 s each on 16 vCPUs (AMD EPYC, Intel Xeon).", "r²SCAN response to a field in VASP, 4 runs (97 to 100 atoms): 392 to 1,063 s each on 16 vCPUs (AMD EPYC, Intel Xeon).", "r²SCAN+rVV10 force constants in VASP, 4 runs (97 to 100 atoms): 350 to 549 s each on 16 vCPUs (AMD EPYC, Intel Xeon).", "r²SCAN+rVV10 elastic constants in VASP, 6 runs (97 to 100 atoms): 490 to 893 s each on 16 vCPUs (AMD EPYC, Intel Xeon).", "HSE06 levels in VASP, 4 runs (97 to 100 atoms): 78 to 335 s each on 16 vCPUs (AMD EPYC, Intel Xeon).", "r²SCAN optical spectrum in VASP, 4 runs (97 to 100 atoms): 402 to 562 s each on 16 vCPUs (AMD EPYC)."]}